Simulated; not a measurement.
{"formula": "Eu3ReO6", "space_group": "P2_1/c", "property": "band gap", "method": {"name": "HSE06, without phonons or spin–orbit coupling", "program": "our DFT code", "known_error": "In our tests on three rock-salt chalcogenides of divalent europium, HSE06's gap was 1 to 1.5 eV narrower than the measured one, and we have no test on its other compounds."}, "notes": ["The least direct gap is taken within one spin.", "With divalent europium this gap depends on the code: VASP's is usually about 0.3 eV narrower than our DFT code's.", "HSE06's band edges were sought on its k-mesh, at points where the ground state's bands lie at or near their edges, and where its own levels pointed to a narrower gap. So a place that symmetry doesn't fix is usually taken from those bands, and is only rough.", "HSE06 with spin–orbit coupling isn't set up here for magnets.", "Spin–orbit coupling, which is left out, may change this gap.", "Coordinates of k are in the reciprocal axes of the conventional cell.", "The remaining notes are on the crystal's structure and ground state.", "r²SCAN can make the volume of a compound of divalent Eu 5% too small.", "The magnetic orders were compared without spin–orbit coupling, which is strong on Re, and can change which is lowest.", "r²SCAN can give a metal moments that are too large, or that the real one lacks, and can choose the wrong order."], "caution": "Some of these results are doubtful; see the notes after them.", "structure": {"cell": {"a": 5.737, "b": 5.942, "c": 10.105, "beta": 125.63}, "sites": [["Eu", "2a", 0, 0, 0], ["Eu", "4e", 0.2331, 0.0584, 0.7531], ["Re", "2d", 0.5, 0, 0.5], ["O", "4e", 0.163, 0.1827, 0.4404], ["O", "4e", 0.2633, 0.7208, 0.4363], ["O", "4e", 0.3905, 0.0423, 0.275]], "relaxed_in": "r²SCAN", "starting_structure": "a calculated one from the Open Quantum Materials Database"}, "values": {"band_gap_eV": 0.3, "gap_type": "indirect", "valence_top_at": "near k = (0, 0.33, 0)", "conduction_bottom_at": "Γ", "least_direct_gap_eV": 0.34, "least_direct_gap_at": "near k = (0.06, 0.27, −0.06)", "band_gap_with_spin_orbit_eV": null}, "ground_state": {"method": "r²SCAN", "program": "our DFT code", "energy_above_hull_meV_per_atom": 25, "band_gap_eV": 0.0, "band_gap_with_spin_orbit_eV": 0.0, "magnetic_order": "ferromagnetic"}, "notes_on_the_results": {"notes": ["Both edges belong to the majority spin.", "HSE06 can hold up moments and open a false gap in a compound of a 4d or 5d metal that is really a metal, as many ruthenates and molybdates are.", "The remaining notes are on the crystal's structure and ground state.", "Its Eu has a moment of about 6 μB, which marks it as trivalent, or nearly so. The real trivalent ion has no moment in its ground state, since its orbital moment, which is left out here, cancels its spin. r²SCAN also puts its one empty majority-spin 4f level at or just above the Fermi level, which closes any real gap or makes it far too narrow.", "r²SCAN puts europium's filled 4f states too high, which often closes a gap, and then makes its magnetic order unreliable. In that functional the crystal's electrons nearly fill whole bands, so the real one may well be a semiconductor."]}, "run_times": {"this_property": ["Our DFT code, HSE06 single point with band energies, 3 runs (20 atoms, 60 k-points, spin-polarised): from 68 min to 2.7 h (both of those: bands at 17 k-points) on 16 vCPUs, summing to 6.2 h.", "Our DFT code, PBEsol+U single point (20 atoms, 12 k-points, spin-polarised): 86 s on 4 vCPUs (Intel Xeon).", "Our DFT code, PBEsol+U search for the lowest filling of the orbitals (20 atoms, 12 k-points, spin-polarised, light settings): 7.8 min on 4 vCPUs (Intel Xeon).", "Our DFT code, PBEsol+U single point, 5 runs (20 atoms, 12 k-points, spin-polarised): 14 to 26 s each on 4 vCPUs (Intel Xeon), summing to 95 s.", "Our DFT code, HSE06 single point with band energies, with its SCF unconverged (20 atoms, 60 k-points, bands at 17 k-points, spin-polarised): 6.3 min on 16 vCPUs (Intel Xeon).", "Together these used 102 vCPU-hours."]}}